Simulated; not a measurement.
{"material": "amorphous SiO₂/largely crystalline HfO₂ with an oxide layer of 75% Ta and 25% Be", "family": "dipole layers between amorphous silica and largely crystalline hafnia", "design": {"dopant": "Ta", "codopant": "Be", "share": 25}, "added_cations_1e14_per_cm2": {"Be": 1.81, "Ta": 5.44}, "method": "Learned potentials made this structure. NEP89 quenched the two films, and PET-MAD relaxed them, and then, with every mass set to 25 u, melted the middle of the stack at 5000 K, held it at 3200 K for 4.5 ps, cooled it to 1400 K in 9 ps and then to 100 K, and relaxed it. r²SCAN at 500 eV (PAW, Γ point, dipole correction) then relaxed it for up to 12 steps, towards 0.12 eV/Å. Atoms tagged 0 stayed where the potentials put them, and those tagged 2 moved as one body. The undoped stacks' and crystalline oxides' values were calculated beforehand in the DFT code, with the same PAW files. A threshold shift is the vacuum step of a blank, which is the same stack with a layer of HfO₂, less this stack's.", "check_against_measurements": "This method missed its check: for six elements, differences between mean shifts were 0.32 V off, where 0.25 was allowed and predicting no change gives 0.44. That supports a large change's direction, and not its size. The other quantities are unchecked. No measured shift was compared for Be.", "limits": "There is no silicon channel, gate metal or fixed charge, and the layer was put at the interface by hand. The potentials have no explicit long-range electrostatics. PET-MAD's energies favour large dipoles more than r²SCAN's do, so it probably exaggerates differences between layers. The slab's free faces can set its gap. The melt's height is fixed by an assumed volume for each oxide, which the added thickness mostly repeats.", "note": "This is one small glass. Its step scatters from glass to glass by 0.6 to 1.2 V, depending on the layer, so only the mean of many is a prediction. A state's shares are as the DFT code divides it among the atoms, and another division would give other shares.", "zero_of_the_shifts": "The blank only adds HfO₂ to HfO₂, which should shift nothing, yet its vacuum step lies 0.26 ± 0.05 V from that of the stack with no layer, for an unknown cause. So the zero of these shifts is unsure by about that much, and those from the blank were mostly more negative than the measured ones. This layer's mean shift is negative from the blank and positive from the stack with no layer, so the calculation doesn't show which way it moves a threshold.", "threshold_shift_of_all_cells_V": {"mean": -0.051, "standard_error": 0.069, "cells": 128, "mean_from_the_stack_with_no_layer": 0.214}, "r2SCAN": {"vacuum_step_hafnia_less_silica_eV": -1.916, "slab_gap_eV": 3.13, "highest_filled_state_shares": {"O": 0.93, "Si": 0.07, "Hf": 0.0, "Ta": 0.0, "Be": 0.0}, "lowest_empty_state_shares": {"O": 0.34, "Si": 0.0, "Hf": 0.03, "Ta": 0.61, "Be": 0.01}, "threshold_shift_V": 0.52, "largest_force_left_eV_per_angstrom": 0.579, "dopants": {"Be": {"effective_coordination_number": 2.85, "oxygen_bond_angstrom": 1.543, "share_of_its_oxygens_on_Si": 0.4, "share_of_its_oxygens_on_Hf": 0.0}, "Ta": {"effective_coordination_number": 4.45, "oxygen_bond_angstrom": 1.896, "share_of_its_oxygens_on_Si": 0.25, "share_of_its_oxygens_on_Hf": 0.5}}, "Si_O_Si_bridges": 43, "oxygens_on_one_Si": 9, "O_O_bonds": 0}, "structure_from_the_learned_potentials": {"cell_angstrom": [10.5, 10.5, 29.0], "elements": "O O Si O Si O O O O O Si Si O O O O O O O Si O O Si O O O O O Si O O O O Si O Si O Si O O Si O O O Si O O O Si O Si Si Si Si Si O O O O O O O O O Si Si Si Si O Si O Si O O O Hf O O O O O O O Hf Hf O O O O O Hf Hf O O O O O O Hf Hf O O Hf O Hf O O Hf Hf O Hf Hf O O Hf O Hf O O Hf O O O O O O Hf O Hf O O Hf O O O Hf O Hf Hf O O Hf Hf O O Ta O O Ta O Ta O O O O O O Ta Ta Be O O Ta O O Be O O O", "tags": "1110110010000111110001001100101010111010100110110100000000110000011111112122121211122221112122111121111112211221122212222121222211221112112221121111111111111111111111111", "positions_angstrom": [[1.715, 3.343, 11.205], [10.375, 4.049, 9.424], [1.669, 0.614, 9.313], [2.556, 7.418, 8.594], [0.291, 2.915, 10.542], [9.638, 3.914, 14.244], [2.048, 0.667, 7.767], [3.734, 3.728, 5.833], [1.397, 9.585, 9.712], [0.396, 8.59, 7.549], [4.088, 7.032, 8.244], [5.14, 9.681, 6.714], [4.251, 5.845, 7.156], [2.12, 9.909, 12.328], [4.704, 10.449, 11.598], [7.678, 4.073, 12.422], [0.227, 7.3, 9.816], [1.038, 5.75, 11.738], [7.866, 5.01, 7.444], [4.957, 4.532, 6.518], [5.914, 10.472, 7.916], [8.279, 0.017, 9.082], [1.022, 4.642, 8.407], [4.654, 8.32, 7.454], [8.364, 1.791, 13.672], [6.431, 9.017, 10.173], [7.579, 8.41, 7.745], [7.849, 2.363, 8.184], [8.894, 3.208, 13.02], [9.134, 9.117, 5.672], [9.742, 2.751, 11.723], [1.551, 3.405, 7.495], [7.279, 4.35, 9.82], [1.189, 8.236, 8.897], [9.145, 0.274, 18.237], [10.386, 6.856, 11.348], [4.424, 7.862, 11.546], [7.139, 3.821, 8.264], [3.65, 5.308, 11.571], [9.204, 5.132, 5.301], [2.184, 4.886, 11.012], [6.347, 9.361, 5.639], [3.873, 10.435, 6.041], [2.22, 5.093, 9.398], [5.513, 9.083, 11.522], [7.524, 7.031, 5.558], [6.27, 6.003, 11.617], [9.897, 0.985, 6.996], [2.306, 0.413, 6.183], [2.804, 1.099, 10.35], [7.704, 5.474, 5.896], [7.001, 9.549, 8.739], [0.225, 5.644, 5.689], [2.143, 3.384, 5.953], [7.676, 8.526, 6.12], [5.615, 3.677, 7.735], [6.231, 4.824, 5.489], [2.024, 1.841, 5.45], [4.917, 6.464, 9.483], [0.323, 1.521, 9.678], [0.423, 7.21, 5.233], [0.58, 5.734, 7.283], [1.295, 9.807, 5.518], [1.266, 4.502, 5.124], [0.193, 8.676, 5.958], [4.799, 6.357, 11.082], [7.591, 5.147, 11.205], [8.898, 1.159, 8.121], [8.907, 6.118, 11.276], [3.282, 1.711, 14.55], [3.309, 1.628, 12.954], [3.172, 0.472, 11.815], [9.158, 6.917, 22.041], [2.323, 2.771, 17.94], [7.409, 9.67, 23.814], [5.661, 8.381, 23.435], [3.79, 8.295, 19.894], [2.163, 4.398, 21.851], [3.906, 5.576, 20.215], [3.912, 1.987, 23.873], [4.357, 4.372, 16.192], [9.082, 2.8, 18.13], [7.252, 7.663, 15.653], [9.165, 3.139, 23.439], [0.41, 0.554, 22.34], [5.666, 4.389, 21.854], [0.414, 1.988, 23.868], [5.676, 5.546, 18.301], [7.475, 8.274, 19.997], [5.597, 0.361, 18.339], [9.159, 8.382, 23.433], [2.097, 4.249, 19.698], [3.906, 9.672, 23.809], [7.41, 7.23, 23.861], [5.685, 8.024, 18.209], [2.881, 8.108, 17.331], [3.866, 0.304, 20.238], [3.915, 3.02, 19.946], [7.41, 5.798, 22.335], [9.233, 4.712, 16.056], [7.29, 1.578, 16.413], [8.66, 9.767, 15.03], [7.319, 6.81, 18.599], [2.172, 0.233, 18.176], [3.849, 1.491, 18.631], [3.908, 7.232, 23.861], [3.91, 4.427, 23.807], [0.367, 1.598, 18.271], [9.253, 9.369, 19.72], [0.406, 9.673, 23.805], [3.909, 5.801, 22.335], [5.641, 4.172, 19.789], [7.353, 3.045, 19.932], [7.414, 1.985, 23.876], [3.911, 0.554, 22.347], [0.412, 4.428, 23.802], [4.013, 6.83, 18.524], [5.664, 9.64, 21.856], [2.161, 6.92, 22.037], [5.665, 3.136, 23.441], [2.163, 1.668, 22.053], [10.349, 1.467, 16.148], [5.66, 6.914, 22.044], [8.815, 8.152, 17.838], [2.158, 9.644, 21.851], [9.163, 4.393, 21.851], [2.163, 3.139, 23.437], [5.664, 1.664, 22.06], [2.041, 9.418, 19.757], [7.431, 5.564, 20.221], [9.161, 1.668, 22.055], [7.412, 0.551, 22.348], [0.52, 8.97, 16.092], [0.114, 8.025, 12.413], [4.548, 9.145, 15.47], [2.159, 8.384, 23.43], [7.403, 0.28, 20.201], [5.665, 9.41, 19.745], [0.41, 5.803, 22.329], [7.415, 4.426, 23.809], [9.154, 9.643, 21.854], [9.225, 4.248, 19.655], [7.453, 1.527, 18.586], [0.411, 7.232, 23.857], [5.619, 2.811, 18.011], [8.756, 1.08, 15.357], [2.394, 2.953, 15.029], [6.321, 8.88, 12.942], [5.76, 8.099, 14.594], [2.237, 5.74, 15.126], [9.254, 8.219, 16.039], [4.83, 1.926, 15.09], [0.468, 2.977, 19.743], [9.68, 6.536, 15.448], [2.597, 5.386, 18.028], [0.414, 5.417, 20.17], [0.406, 0.347, 20.137], [5.759, 3.225, 16.136], [2.284, 4.36, 16.305], [3.068, 6.718, 14.342], [7.248, 4.213, 15.679], [4.627, 6.698, 14.256], [2.442, 9.111, 15.814], [2.632, 0.419, 15.31], [8.706, 5.412, 17.984], [1.423, 8.695, 12.848], [0.473, 4.187, 16.782], [0.441, 8.324, 19.607], [2.307, 8.117, 14.198]]}, "structure_after_r2SCAN": {"cell_angstrom": [10.5, 10.5, 29.0], "elements": "O O Si O Si O O O O O Si Si O O O O O O O Si O O Si O O O O O Si O O O O Si O Si O Si O O Si O O O Si O O O Si O Si Si Si Si Si O O O O O O O O O Si Si Si Si O Si O Si O O O Hf O O O O O O O Hf Hf O O O O O Hf Hf O O O O O O Hf Hf O O Hf O Hf O O Hf Hf O Hf Hf O O Hf O Hf O O Hf O O O O O O Hf O Hf O O Hf O O O Hf O Hf Hf O O Hf Hf O O Ta O O Ta O Ta O O O O O O Ta Ta Be O O Ta O O Be O O O", "tags": "1110110010000111110001001100101010111010100110110100000000110000011111112122121211122221112122111121111112211221122212222121222211221112112221121111111111111111111111111", "positions_angstrom": [[1.807, 3.359, 11.181], [10.406, 4.041, 9.444], [1.73, 0.6, 9.313], [2.556, 7.418, 8.594], [0.377, 2.921, 10.55], [9.166, 3.307, 14.411], [2.048, 0.667, 7.767], [3.734, 3.728, 5.833], [1.425, 9.578, 9.712], [0.396, 8.59, 7.549], [4.088, 7.032, 8.244], [5.14, 9.681, 6.714], [4.251, 5.845, 7.156], [2.17, 10.006, 12.216], [4.8, 10.457, 11.667], [7.632, 3.976, 12.355], [0.228, 7.292, 9.812], [1.135, 5.779, 11.727], [7.866, 5.01, 7.444], [4.957, 4.532, 6.518], [5.914, 10.472, 7.916], [8.285, 0.02, 9.048], [1.022, 4.642, 8.407], [4.654, 8.32, 7.454], [8.231, 1.415, 13.262], [6.482, 9.022, 10.195], [7.579, 8.41, 7.745], [7.849, 2.363, 8.184], [8.703, 2.919, 12.883], [9.134, 9.117, 5.672], [9.856, 2.823, 11.762], [1.551, 3.405, 7.495], [7.316, 4.359, 9.806], [1.189, 8.236, 8.897], [9.02, 0.49, 18.016], [10.447, 6.854, 11.354], [4.488, 7.867, 11.554], [7.139, 3.821, 8.264], [3.736, 5.306, 11.532], [9.204, 5.132, 5.301], [2.261, 4.902, 10.984], [6.347, 9.361, 5.639], [3.873, 10.435, 6.041], [2.243, 5.102, 9.372], [5.589, 9.081, 11.561], [7.524, 7.031, 5.558], [6.351, 6.032, 11.594], [9.911, 1.021, 6.992], [2.306, 0.413, 6.183], [2.99, 1.066, 10.205], [7.704, 5.474, 5.896], [7.001, 9.549, 8.739], [0.225, 5.644, 5.689], [2.143, 3.384, 5.953], [7.676, 8.526, 6.12], [5.615, 3.677, 7.735], [6.231, 4.824, 5.489], [2.024, 1.841, 5.45], [4.959, 6.494, 9.468], [0.428, 1.506, 9.757], [0.423, 7.21, 5.233], [0.58, 5.734, 7.283], [1.295, 9.807, 5.518], [1.266, 4.502, 5.124], [0.193, 8.676, 5.958], [4.874, 6.37, 11.065], [7.646, 5.133, 11.194], [8.895, 1.166, 8.097], [8.988, 6.058, 11.339], [3.238, 1.923, 14.316], [3.338, 1.768, 12.74], [3.271, 0.521, 11.712], [9.06, 7.132, 21.753], [2.212, 2.949, 17.678], [7.311, 9.885, 23.526], [5.563, 8.596, 23.147], [3.733, 8.473, 19.719], [2.065, 4.612, 21.563], [3.817, 5.763, 19.945], [3.814, 2.202, 23.585], [4.217, 4.52, 16.003], [8.99, 3.043, 17.765], [7.13, 7.709, 15.886], [9.067, 3.353, 23.151], [0.312, 0.768, 22.052], [5.568, 4.604, 21.566], [0.316, 2.202, 23.58], [5.577, 5.76, 18.005], [7.386, 8.51, 19.646], [5.522, 0.576, 18.047], [9.061, 8.597, 23.145], [1.991, 4.43, 19.418], [3.808, 9.886, 23.521], [7.312, 7.444, 23.573], [5.536, 8.246, 17.963], [2.714, 8.347, 17.285], [3.758, 0.514, 19.929], [3.835, 3.228, 19.655], [7.312, 6.013, 22.047], [9.031, 4.796, 15.926], [7.25, 1.856, 16.113], [8.508, 9.874, 15.001], [7.216, 7.074, 18.228], [2.121, 0.382, 17.815], [3.779, 1.709, 18.343], [3.81, 7.446, 23.573], [3.812, 4.642, 23.518], [0.293, 1.758, 17.978], [9.194, 9.56, 19.455], [0.308, 9.887, 23.517], [3.811, 6.015, 22.047], [5.583, 4.4, 19.506], [7.301, 3.259, 19.656], [7.316, 2.2, 23.588], [3.813, 0.768, 22.059], [0.314, 4.643, 23.514], [3.911, 7.02, 18.317], [5.566, 9.855, 21.568], [2.063, 7.135, 21.749], [5.567, 3.35, 23.153], [2.065, 1.882, 21.764], [10.365, 1.409, 15.951], [5.562, 7.128, 21.756], [8.938, 8.284, 17.654], [2.06, 9.858, 21.563], [9.065, 4.607, 21.563], [2.065, 3.354, 23.149], [5.566, 1.879, 21.771], [1.998, 9.581, 19.454], [7.314, 5.805, 19.914], [9.063, 1.883, 21.767], [7.314, 0.765, 22.06], [0.482, 9.062, 15.859], [0.189, 8.058, 12.387], [4.488, 9.355, 15.467], [2.061, 8.598, 23.142], [7.28, 0.507, 19.937], [5.577, 9.634, 19.47], [0.312, 6.017, 22.041], [7.317, 4.641, 23.521], [9.056, 9.858, 21.566], [9.134, 4.455, 19.389], [7.369, 1.738, 18.314], [0.313, 7.447, 23.569], [5.57, 3.024, 17.772], [8.729, 1.25, 15.128], [2.312, 3.159, 14.731], [6.38, 8.849, 12.987], [5.751, 8.269, 14.706], [2.163, 5.917, 14.844], [9.242, 8.319, 15.827], [4.774, 2.136, 14.862], [0.342, 3.188, 19.433], [9.477, 6.59, 15.171], [2.482, 5.578, 17.768], [0.319, 5.617, 19.887], [0.365, 0.551, 19.817], [5.673, 3.451, 15.896], [2.183, 4.552, 16.037], [3.074, 6.967, 14.279], [7.042, 4.584, 15.451], [4.631, 6.892, 14.317], [2.406, 9.393, 15.747], [2.596, 0.646, 15.093], [8.612, 5.604, 17.738], [1.464, 8.813, 12.783], [0.368, 4.356, 16.445], [0.381, 8.518, 19.454], [2.36, 8.36, 14.142]]}, "run_times": ["melt and quench of 2 cells with the learned potential PET-MAD, 64 runs (169 atoms): 2,091 to 5,476 s each on 4 vCPUs (AMD EPYC, Intel Xeon).", "r²SCAN relaxation, 128 runs (169 atoms): 141 to 1,250 s each on 16 vCPUs (AMD EPYC, Intel Xeon).", "HSE06 single point, 4 runs (169 atoms): 439 to 1,078 s each on 16 vCPUs (AMD EPYC, Intel Xeon)."]}